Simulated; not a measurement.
{"formula": "Y4ZrRh5", "space_group": "P4/mmm", "property": "plasma frequency and Fermi velocity", "method": {"name": "r²SCAN", "program": "The DFT code and BoltzTraP2 26.3.1", "known_error": "In our tests on 28 metals, its plasma frequencies missed the measured ones by 13% in the median and were mostly too high, most of all in the magnets Fe and FeSn, at 1.7 and 2.6 times the measured."}, "notes": ["BoltzTraP2 interpolated the bands from 4704 irreducible k-points. The sums over the Fermi surface are at 300 K, without spin–orbit coupling. The plasma frequency is Drude's, unscreened. All electrons are taken to have one mean free path λ, which isn't calculated. Correlations that make electrons heavier are left out."], "values": {"plasma_frequency_eV": 3.98, "rms_fermi_velocity_1e5_m_per_s": 4.84, "resistivity_times_mean_free_path_1e-16_ohm_m2": 16.7, "lowest_plasma_frequency_eV": 3.52, "highest_plasma_frequency_eV": 4.77, "resistivity_times_mean_free_path_along_best_axis_1e-16_ohm_m2": 13.2, "resistivity_times_mean_free_path_along_worst_axis_1e-16_ohm_m2": 19.3}, "structure": {"cell": {"a": 3.367, "c": 17.219}, "sites": [["Y", "2g", 0, 0, 0.1975], ["Y", "2g", 0, 0, 0.399], ["Zr", "1a", 0, 0, 0], ["Rh", "1d", 0.5, 0.5, 0.5], ["Rh", "2h", 0.5, 0.5, 0.0876], ["Rh", "2h", 0.5, 0.5, 0.2965]], "relaxed_in": "r²SCAN", "starting_structure": "a calculated one from the Alexandria database"}, "ground_state": {"method": "r²SCAN", "program": "dft", "energy_above_hull_meV_per_atom": 7, "magnetic_order": "none"}, "notes_on_the_results": {"notes": ["The plasma frequency is 3.52 eV in the ab plane and 4.77 along c, with a root mean square of 3.98. On their own k-mesh, these sums have 0.51 states per eV and atom at the Fermi level.", "The resistivity times λ is 19.3 × 10⁻¹⁶ Ω m² in the ab plane and 13.2 along c, with a harmonic mean of 16.7."]}, "run_times": {"this_property": ["r²SCAN single point with band energies (10 atoms, 256 k-points, bands at 56 k-points): 17 s on 4 vCPUs (AMD EPYC).", "r²SCAN single point with band energies, 15 runs (10 atoms, 256 k-points): from 11 s (bands at 128 k-points) to 34 s (bands at 941 k-points) on 16 vCPUs, summing to 5.2 min.", "BoltzTraP2, band interpolation and Boltzmann transport, 5 runs (10 atoms): from 7 s (11 bands, 56 irreducible k-points) to 23 s (11 bands, 1,764 irreducible k-points) on 4 vCPUs (Intel Xeon), summing to 53 s.", "BoltzTraP2, band interpolation and Boltzmann transport (10 atoms, 11 bands, 4,704 irreducible k-points): 2.2 min on 32 vCPUs (AMD EPYC).", "Together these used 2.7 vCPU-hours."]}}